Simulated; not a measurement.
{"formula": "SiC", "crystal": "3C-SiC", "space_group": "F-43m", "property": "how much a point defect lowers the lattice thermal conductivity", "of": {"defect": "Hf on C's site", "site": "4c (0.25, 0.25, 0.25)", "charge": 2, "unpaired_electrons": 0, "guest's_distance_from_that_site_in_r²SCAN_Å": 1.33, "masses_amu": {"Hf": 178.5, "C": 12.0}, "1e20_per_cm3_as_percent_of_the_atoms": 0.1}, "series": ["Defects on C's site in 3C-SiC, at a charge of +2, as scatterers of heat", "Hf on C's site in 3C-SiC, at each charge, as a scatterer of heat", "Hf on C's site in different crystals, at a charge of +2, as a scatterer of heat"], "method": {"programs": "VASP 6.6.1 for the forces, phono3py 4.13 for three-phonon scattering and the Boltzmann equation, FourPhonon 1.3 for four-phonon scattering, and our own scripts for the sum over the three lowest branches, isotope scattering (by Tamura's formula), relaxations, force constants and T-matrix", "steps": ["The defect's spin and starting structure were taken from a separate search of ours in VASP, among several structures. By that search's energies in r²SCAN, set against HSE06's band edges, this is its stable charge for Fermi levels from 0.37 to 1.65 eV above the valence-band top, in a gap of 2.23 eV.", "It was relaxed in r²SCAN in supercells of 64 and 216 sites, and from r²SCAN's structure in HSE06 and in PBEsol in 64, each at that method's own lattice constants, in a uniform background charge. Since one k-point can distort a defect in the small supercell, r²SCAN relaxed it there with 4 symmetric ones, and the force that one alone then leaves was taken out of the other two methods' relaxations. Its distances and stretching constants are given for the large supercell in r²SCAN, and for the small one in the other two.", "In each of those, force constants were calculated for the guest and its first neighbours, and for any far-moved or spin-bearing atoms and their neighbours, by moves of ±0.02 Å, with symmetry used for equivalent atoms. In r²SCAN's small supercell that was done for the nearest 20 atoms, out to about the second neighbours, and every method takes the outer ones' part from there. HSE06 and PBEsol take the change from the small supercell to the large one from r²SCAN. Further out, to about 8 Å, the change in the force constants comes from the defect's strain and the pure crystal's third-order constants.", "Each phonon's rate of scattering is the T-matrix's, which holds to all orders for one defect in an endless crystal (after Mingo and others, 2010). It's averaged over the defect's orientations, multiplied by the concentration, and added to the phonon's other rates. A rate that is given for a frequency is a weighted mean over the phonons within about 12% of it, each scaled to it as the fourth power (or within about 20% and as the square, for the pure crystal's). So near a sharp resonance it can be far from the rate at that very frequency. Mass and bonds interfere, so their separate parts don't add up to the whole. A resonance here is a frequency at which one scattering channel's phase shift rises through an odd multiple of π/2, where that channel scatters as strongly as it can. It may be sharp or very broad, and is counted only if the shift goes on by at least 0.1π before it falls back. The shifts are found with the crystal's spectrum smoothed over about 0.2% of its highest frequency, so a resonance that needs a sharper feature of that spectrum, such as a flat band's edge, isn't counted. In 200 tests on coarser grids of frequencies and wavevectors, 96% gave the same result within 3%. In the others the lowest resonance moved by up to 60%, or was found on only one grid.", "The pure crystal was relaxed in each method, at 0 K and with no thermal expansion. HSE06's was relaxed in r²SCAN with the hybrid's change in the forces and stress added, as found in a supercell of 64 atoms.", "Its harmonic force constants come from moving each atom by ±0.02 Å, in r²SCAN in a supercell of 216 atoms. HSE06's and PBEsol's are those, plus the method's own difference from r²SCAN in 64 atoms. Each supercell has one k-point, away from Γ, and a cutoff of 420 eV. The dipoles' long-range part has VASP's Born charges in PBEsol, and the electronic permittivity in r²SCAN from our DFT code. It's multiplied by 1.02 in HSE06 and 0.92 in PBEsol, as fitted to their distant force constants.", "Its third- and fourth-order constants were fitted to the forces in small, randomly shaken supercells, in r²SCAN and in PBEsol. HSE06 has no fit of its own. It takes r²SCAN's, with the third order multiplied by 1.02, the ratio of the two methods' cubic forces in one shaken supercell.", "The conductivity is the lattice's alone, with three-phonon, four-phonon and natural isotope scattering, and is a mean over directions unless one is named. Relaxation times were summed over a mesh of 29,791 wavevectors, except in the three lowest branches, which our own script summed over 6,000 distinct ones that crowd towards Γ. There the three- and four-phonon rates are interpolated, with the three-phonon ones near Γ calculated on meshes two and four times as fine. For longer waves than were calculated, both are taken to fall as the square of the frequency. What the full solution of the Boltzmann equation adds to the relaxation times' result was taken from a mesh of 9,261 wavevectors, and the tunnelling between branches was added."], "known_error": "This method missed our pass mark against measurements at 300 K. For 11 impurities that give few free carriers, r²SCAN's added thermal resistivity is typically off by a factor of 1.6, either way, where the mark was 1.5. The worst three are off by 2.5 to 3, and the conductivity itself typically by 22%. Of 21 pairs of their samples that differ clearly, 15 are in the right order. A twelfth impurity gave no result. It's much worse for dopants that give free carriers. For five in Si, 3C-SiC and GaN, the measured added resistivity is typically four times r²SCAN's, and can be far more, probably because the carriers' own scattering is left out. So these values aren't those of a crystal with that many free carriers. The change in the force constants is cut off beyond the nearest atoms, in every method alike. Against r²SCAN's own forces for a frozen sound wave, on ten dopants, that put the bonds' part of the scattering off by about 10% in the middle of the acoustic band, and by a typical factor of 1.5 (2.7 at worst) at the lowest frequencies tested, either way. Against published calculations of 12 defects, r²SCAN's added resistivity is within 40% for nine. For three shallow dopants it's about two to four times smaller than theirs, which we haven't explained."}, "results": {"r²SCAN": {"mean_conductivity_at_300_K_without_free_carriers_W_per_m_K": {"pure": 477, "1e17 per cm³": 469, "1e18 per cm³": 423, "1e19 per cm³": 278, "1e20 per cm³": 98.3, "1e21 per cm³": 22.8}, "defects_per_cm3_that_lower_it_by": {"a tenth": 8.5e+17, "half": 1.6e+19}, "with_1e20_defects_per_cm3": {"fall_at_300_K_percent": 79, "added_thermal_resistivity_at_300_K_m_K_per_kW": 8.1, "conductivity_at_300_K_with_part_of_the_scattering_W_per_m_K": {"the change of mass alone": 149, "the change of the bonds alone": 172}, "other_conductivities_W_per_m_K": {"at 200 K": {"pure": 921, "with_defects": 120}, "at 400 K": {"pure": 317, "with_defects": 86.0}, "at 600 K": {"pure": 190, "with_defects": 69.8}, "with boundaries that limit free paths to 20 nm, at 300 K": {"pure": 37.9, "with_defects": 23.0}, "with boundaries that limit free paths to 100 nm, at 300 K": {"pure": 115, "with_defects": 39.4}, "with boundaries that limit free paths to 1000 nm, at 300 K": {"pure": 282, "with_defects": 54.0}}, "below_which_half_of_the_heat_is_carried_by_relaxation_times_at_300_K": {"frequency_THz": {"pure": 5.7}, "free_path_nm": {"pure": 470}}, "mean_scattering_rates_of_phonons_at_300_K_per_ns": {"2 THz": {"by_the_defects": 4.7, "by_their_mass_alone": 3.7, "by_their_bonds_alone": 0.59, "in_the_pure_crystal": 1.9}, "3 THz": {"by_the_defects": 72, "by_their_mass_alone": 45, "by_their_bonds_alone": 3.6, "in_the_pure_crystal": 9.2}, "4 THz": {"by_the_defects": 810, "by_their_mass_alone": 650, "by_their_bonds_alone": 16, "in_the_pure_crystal": 8.1}, "6 THz": {"by_the_defects": 340, "by_their_mass_alone": 150, "by_their_bonds_alone": 280, "in_the_pure_crystal": 25}, "8 THz": {"by_the_defects": 230, "by_their_mass_alone": 67, "by_their_bonds_alone": 230, "in_the_pure_crystal": 28}, "12 THz": {"by_the_defects": 210, "by_their_mass_alone": 78, "by_their_bonds_alone": 210, "in_the_pure_crystal": 100}}}, "lowest_resonance": {"frequency_THz": 3.8}, "the_guest's_neighbours": [{"to": "3 C", "distance_Å": 2.17, "stretching_constant_eV_per_Å2": 10.8}, {"to": "3 Si", "distance_Å": 2.36, "stretching_constant_eV_per_Å2": 17.9}, {"to": "1 Si", "distance_Å": 3.02, "stretching_constant_eV_per_Å2": 1.5}], "C's_neighbours_in_the_pure_crystal": [{"to": "4 Si", "distance_Å": 1.89, "stretching_constant_eV_per_Å2": 10.0}], "principal_stiffnesses_against_moving_that_atom_alone_eV_per_Å2": {"Hf": [27.1, 38.9, 38.9], "C in the pure crystal": [25.4, 25.4, 25.4]}}, "HSE06": {"mean_conductivity_at_300_K_without_free_carriers_W_per_m_K": {"pure": 517, "1e17 per cm³": 508, "1e18 per cm³": 455, "1e19 per cm³": 293, "1e20 per cm³": 101, "1e21 per cm³": 23.6}, "defects_per_cm3_that_lower_it_by": {"a tenth": 7.8e+17, "half": 1.4e+19}, "with_1e20_defects_per_cm3": {"fall_at_300_K_percent": 80, "added_thermal_resistivity_at_300_K_m_K_per_kW": 8.0, "conductivity_at_300_K_with_part_of_the_scattering_W_per_m_K": {"the change of mass alone": 155, "the change of the bonds alone": 179}, "other_conductivities_W_per_m_K": {"at 200 K": {"pure": 986, "with_defects": 123}, "at 400 K": {"pure": 344, "with_defects": 88.7}, "at 600 K": {"pure": 207, "with_defects": 72.4}, "with boundaries that limit free paths to 20 nm, at 300 K": {"pure": 39.1, "with_defects": 23.5}, "with boundaries that limit free paths to 100 nm, at 300 K": {"pure": 121, "with_defects": 40.4}, "with boundaries that limit free paths to 1000 nm, at 300 K": {"pure": 305, "with_defects": 55.5}}, "below_which_half_of_the_heat_is_carried_by_relaxation_times_at_300_K": {"frequency_THz": {"pure": 5.8}, "free_path_nm": {"pure": 510}}, "mean_scattering_rates_of_phonons_at_300_K_per_ns": {"2 THz": {"by_the_defects": 4.6, "by_their_mass_alone": 3.7, "by_their_bonds_alone": 0.56, "in_the_pure_crystal": 1.9}, "3 THz": {"by_the_defects": 67, "by_their_mass_alone": 44, "by_their_bonds_alone": 3.4, "in_the_pure_crystal": 8.5}, "4 THz": {"by_the_defects": 800, "by_their_mass_alone": 630, "by_their_bonds_alone": 15, "in_the_pure_crystal": 7.4}, "6 THz": {"by_the_defects": 330, "by_their_mass_alone": 150, "by_their_bonds_alone": 270, "in_the_pure_crystal": 22}, "8 THz": {"by_the_defects": 230, "by_their_mass_alone": 68, "by_their_bonds_alone": 230, "in_the_pure_crystal": 28}, "12 THz": {"by_the_defects": 220, "by_their_mass_alone": 78, "by_their_bonds_alone": 220, "in_the_pure_crystal": 91}}}, "lowest_resonance": {"frequency_THz": 3.8}, "the_guest's_neighbours": [{"to": "3 C", "distance_Å": 2.15, "stretching_constant_eV_per_Å2": 11.3}, {"to": "3 Si", "distance_Å": 2.34, "stretching_constant_eV_per_Å2": 19.0}, {"to": "1 Si", "distance_Å": 3.0, "stretching_constant_eV_per_Å2": 1.7}], "C's_neighbours_in_the_pure_crystal": [{"to": "4 Si", "distance_Å": 1.88, "stretching_constant_eV_per_Å2": 10.5}], "principal_stiffnesses_against_moving_that_atom_alone_eV_per_Å2": {"Hf": [28.2, 39.8, 39.8], "C in the pure crystal": [26.1, 26.1, 26.1]}}, "PBEsol": {"mean_conductivity_at_300_K_without_free_carriers_W_per_m_K": {"pure": 463, "1e17 per cm³": 454, "1e18 per cm³": 406, "1e19 per cm³": 263, "1e20 per cm³": 92.6, "1e21 per cm³": 21.8}, "defects_per_cm3_that_lower_it_by": {"a tenth": 7.6e+17, "half": 1.5e+19}, "with_1e20_defects_per_cm3": {"fall_at_300_K_percent": 80, "added_thermal_resistivity_at_300_K_m_K_per_kW": 8.6, "conductivity_at_300_K_with_part_of_the_scattering_W_per_m_K": {"the change of mass alone": 143, "the change of the bonds alone": 155}, "other_conductivities_W_per_m_K": {"at 200 K": {"pure": 892, "with_defects": 114}, "at 400 K": {"pure": 306, "with_defects": 80.5}, "at 600 K": {"pure": 182, "with_defects": 64.9}, "with boundaries that limit free paths to 20 nm, at 300 K": {"pure": 37.5, "with_defects": 22.6}, "with boundaries that limit free paths to 100 nm, at 300 K": {"pure": 113, "with_defects": 38.5}, "with boundaries that limit free paths to 1000 nm, at 300 K": {"pure": 279, "with_defects": 52.4}}, "below_which_half_of_the_heat_is_carried_by_relaxation_times_at_300_K": {"frequency_THz": {"pure": 5.5}, "free_path_nm": {"pure": 510}}, "mean_scattering_rates_of_phonons_at_300_K_per_ns": {"2 THz": {"by_the_defects": 5.8, "by_their_mass_alone": 4.4, "by_their_bonds_alone": 0.72, "in_the_pure_crystal": 2.6}, "3 THz": {"by_the_defects": 120, "by_their_mass_alone": 63, "by_their_bonds_alone": 4.7, "in_the_pure_crystal": 8.7}, "4 THz": {"by_the_defects": 680, "by_their_mass_alone": 750, "by_their_bonds_alone": 25, "in_the_pure_crystal": 7.2}, "6 THz": {"by_the_defects": 280, "by_their_mass_alone": 120, "by_their_bonds_alone": 220, "in_the_pure_crystal": 25}, "8 THz": {"by_the_defects": 210, "by_their_mass_alone": 66, "by_their_bonds_alone": 220, "in_the_pure_crystal": 32}, "12 THz": {"by_the_defects": 240, "by_their_mass_alone": 94, "by_their_bonds_alone": 220, "in_the_pure_crystal": 100}}}, "lowest_resonance": {"frequency_THz": 3.6}, "the_guest's_neighbours": [{"to": "3 C", "distance_Å": 2.15, "stretching_constant_eV_per_Å2": 10.8}, {"to": "3 Si", "distance_Å": 2.36, "stretching_constant_eV_per_Å2": 17.5}, {"to": "1 Si", "distance_Å": 3.0, "stretching_constant_eV_per_Å2": 1.5}], "C's_neighbours_in_the_pure_crystal": [{"to": "4 Si", "distance_Å": 1.89, "stretching_constant_eV_per_Å2": 10.1}], "principal_stiffnesses_against_moving_that_atom_alone_eV_per_Å2": {"Hf": [25.9, 37.1, 37.1], "C in the pure crystal": [24.3, 24.3, 24.3]}}}, "agreement": "At 300 K, 1e20 of these defects per cm³ lower the mean conductivity by 79% in r²SCAN, 80% in HSE06 and 80% in PBEsol. So the methods agree closely on the added resistivity, whose largest value is 1.08 times the smallest. Beside that of the C that it replaces, the guest's mean stiffness is 38% higher in r²SCAN, 37% higher in HSE06 and 38% higher in PBEsol. In every method the changes of mass and of the bonds scatter about equally. The lowest resonance is at 3.8 THz in r²SCAN, 3.8 THz in HSE06 and 3.6 THz in PBEsol.", "structure": {"host": {"cell_in_Å": {"r²SCAN": {"a": 4.354}, "HSE06": {"a": 4.344}, "PBEsol": {"a": 4.358}}, "sites_in_r²SCAN": [["Si", "4a", 0.0, 0.0, 0.0], ["C", "4c", 0.25, 0.25, 0.25]], "starting_structure": "a measured one from the Crystallography Open Database"}, "the_guest's_place_in_r²SCAN_as_fractions_of_the_cell": [0.426, 0.426, 0.426], "nearby_atoms_in_r²SCAN_in_Å_from_the_guest_with_x_along_a_and_y_in_the_plane_of_a_and_b": [["Hf", 0.0, 0.0, 0.0], ["C", 1.42, 1.42, -0.8], ["C", 1.42, -0.8, 1.42], ["C", -0.8, 1.42, 1.42], ["Si", 0.38, 0.38, -2.3], ["Si", 0.38, -2.3, 0.38], ["Si", -2.3, 0.38, 0.38], ["Si", 2.62, 0.32, 0.31], ["Si", 0.32, 0.32, 2.62], ["Si", 0.32, 2.62, 0.31], ["Si", -1.74, -1.74, -1.75]]}, "notes": {"on all the methods": ["These values are for this defect alone, spread at random, with no clusters or precipitates. The higher concentrations may be far more than the crystal can dissolve.", "A charged defect comes with free carriers or with other defects that balance its charge, and their own scattering is left out, as is any heat that carriers conduct. For a shallow dopant, the free carriers can scatter more than the dopant does.", "The charge's pull on the ions is included only within the supercell. In 16 tests in r²SCAN, carrying it on to 11 Å by Coulomb's law typically raised the added resistivity by about 10% (from −4 to +21%), so it's probably a little low here, unless other charges screen that pull. The rates at the lowest frequencies typically rose by half, and at most nearly threefold, while some others fell. In 56 more tests it moved the lowest resonance by over 10% in about a tenth, and at most by a factor of two.", "In r²SCAN the guest has moved 1.3 Å off the site of the C that it replaces, so it isn't a plain substitution, and is more like an interstitial beside a vacancy.", "Spin–orbit coupling is left out.", "In r²SCAN, the added resistivity at 1e20 per cm³ changes by 9.9% without the finest mesh of wavevectors, by relaxation times, and by 1.6% if the second neighbours' own force constants come from the strain alone.", "In the small supercell, one k-point leaves a force of up to 0.12 eV/Å in r²SCAN on the structure that was relaxed with several. So the defect feels its periodic images strongly there, and the other methods' differences from r²SCAN are less sure.", "The pure crystal's own force constants and scattering rates were calculated once beforehand, in 93 core-hours, which the runs below leave out.", "VASP prints its BRMIX warning once in a charged cell's first, rough run, since that starts from neutral atoms' density. That one is harmless."]}, "run_times": ["r²SCAN relaxation in VASP, 2 runs (64 to 216 atoms): 370 to 896 s each on 32 vCPUs (AMD EPYC).", "r²SCAN relaxation in VASP (64 atoms): 44 s on 16 vCPUs (Intel Xeon).", "r²SCAN force constants in VASP (64 atoms): 849 s on 16 vCPUs (AMD EPYC).", "the change in the force constants, and the supercell's stability, 4 runs: 1 to 3 s each on 4 vCPUs (AMD EPYC, Intel Xeon).", "r²SCAN force constants in VASP, 5 runs (216 atoms): 642 to 1,277 s each on 32 vCPUs (AMD EPYC, Intel Xeon).", "the T-matrix, and the Boltzmann equation in phono3py, 3 runs: 289 to 457 s each on 16 vCPUs (AMD EPYC, Intel Xeon).", "the scattering's phase shifts, for any resonances, 3 runs: 78 to 100 s each on 16 vCPUs (AMD EPYC, Intel Xeon).", "HSE06 relaxation in VASP (64 atoms): 165 s on 16 vCPUs (AMD EPYC).", "HSE06 force constants in VASP (64 atoms): 1,239 s on 16 vCPUs (Intel Xeon).", "PBEsol relaxation in VASP (64 atoms): 39 s on 16 vCPUs (Intel Xeon).", "PBEsol force constants in VASP (64 atoms): 204 s on 16 vCPUs (Intel Xeon)."]}